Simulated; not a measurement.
{"formula": "LaIrIn2", "space_group": "Cmcm", "property": "shifts of the vibrations at Γ with pressure", "method": {"name": "harmonic modes at Γ, from force constants by perturbation theory in r²SCAN, in cells with 2% less and more volume, with the shape and atoms relaxed", "program": "The DFT code, with our own scripts for the modes and their slopes", "known_error": "In our only test on a metal, Sb, the slope was nearly twice the measured one, while in 14 insulators without moments, half of 62 measured slopes, all under 10 cm⁻¹ per GPa, were met within 0.4."}, "notes": ["A Grüneisen parameter is −d ln ν/d ln V, and a slope is that times the frequency over the bulk modulus, both at zero pressure and 0 K.", "In our tests, two codes' Grüneisen parameters differed by up to 0.15 for lines above 170 cm⁻¹, and mostly by up to 0.4 for those from 90 to 150, and none under 90 was compared. For a line near 90 cm⁻¹ that pressure softens fast, they were −5.9 and −4.4.", "In our tests on 20 non-magnetic metals in r²SCAN, 1.5 times the k-points along each axis changed the highest line's Grüneisen parameter by 3% or less in 18, and by 10 and 14% in the other two.", "The k-points can move a metal's low modes far: in our tests a denser mesh raised one by half in one metal, and made a large imaginary one real in another.", "Wavevectors q are in the reciprocal axes of the conventional cell. After ≡ comes the shortest equivalent one.", "The values leave out spin–orbit coupling."], "caution": "Some of these results are doubtful; see the notes after them.", "structure": {"cell": {"a": 4.465, "b": 10.285, "c": 8.14}, "sites": [["La", "4c", 0, 0.0648, 0.25], ["Ir", "4c", 0, 0.7865, 0.25], ["In", "8f", 0, 0.3504, 0.051]], "relaxed_in": "r²SCAN", "starting_structure": "a calculated one from the Materials Project"}, "values": {"highest_mode_slope_cm-1_per_GPa": 3.2, "highest_mode_gruneisen_parameter": 1.9, "least_gruneisen_parameter_of_modes_from_50_cm-1": 1.3, "modes": [{"frequency_cm-1": 55, "symmetry": "B1g", "allowed_in": "Raman", "gruneisen_parameter": 1.3, "slope_cm-1_per_GPa": 0.8, "kinetic_energy_and_motion": "Ir 74%, In 17%"}, {"frequency_cm-1": 67, "symmetry": "Ag", "allowed_in": "Raman", "gruneisen_parameter": 1.4, "slope_cm-1_per_GPa": 1.1, "kinetic_energy_and_motion": "Ir 84%"}, {"frequency_cm-1": 71, "symmetry": "B3u", "allowed_in": "infrared", "gruneisen_parameter": 3.2, "slope_cm-1_per_GPa": 2.5, "kinetic_energy_and_motion": "La 62%, Ir 37%"}, {"frequency_cm-1": 75, "symmetry": "B1u", "allowed_in": "infrared", "gruneisen_parameter": 1.6, "slope_cm-1_per_GPa": 1.4, "kinetic_energy_and_motion": "La 44%, In 38%, Ir 18%"}, {"frequency_cm-1": 84, "symmetry": "B1g", "allowed_in": "Raman", "gruneisen_parameter": 2.5, "slope_cm-1_per_GPa": 2.3, "kinetic_energy_and_motion": "La 90%"}, {"frequency_cm-1": 88, "symmetry": "B3g", "allowed_in": "Raman", "gruneisen_parameter": 1.7, "slope_cm-1_per_GPa": 1.6, "kinetic_energy_and_motion": "La 58%, In 21%, Ir 21%"}, {"frequency_cm-1": 88, "symmetry": "B2u", "allowed_in": "infrared", "gruneisen_parameter": 3.4, "slope_cm-1_per_GPa": 3.4, "kinetic_energy_and_motion": "Ir 65%, In 17%, La 17%"}, {"frequency_cm-1": 90, "symmetry": "Ag", "allowed_in": "Raman", "gruneisen_parameter": 2.9, "slope_cm-1_per_GPa": 2.9, "kinetic_energy_and_motion": "La 56%, In 31%"}, {"frequency_cm-1": 99, "symmetry": "B1u", "allowed_in": "infrared", "gruneisen_parameter": 1.6, "slope_cm-1_per_GPa": 1.7, "kinetic_energy_and_motion": "In 64%, La 26%"}, {"frequency_cm-1": 106, "symmetry": "Au", "allowed_in": "neither Raman nor infrared", "gruneisen_parameter": 2.2, "slope_cm-1_per_GPa": 2.7, "kinetic_energy_and_motion": "In 100%"}, {"frequency_cm-1": 113, "symmetry": "B3g", "allowed_in": "Raman", "gruneisen_parameter": 1.6, "slope_cm-1_per_GPa": 2.0, "kinetic_energy_and_motion": "Ir 50%, In 44%"}, {"frequency_cm-1": 124, "symmetry": "B3g", "allowed_in": "Raman", "gruneisen_parameter": 1.8, "slope_cm-1_per_GPa": 2.5, "kinetic_energy_and_motion": "In 62%, La 34%"}, {"frequency_cm-1": 125, "symmetry": "B2u", "allowed_in": "infrared", "gruneisen_parameter": 2.2, "slope_cm-1_per_GPa": 3.0, "kinetic_energy_and_motion": "In 55%, La 44%"}, {"frequency_cm-1": 135, "symmetry": "B3u", "allowed_in": "infrared", "gruneisen_parameter": 2.4, "slope_cm-1_per_GPa": 3.6, "kinetic_energy_and_motion": "In 59%, Ir 28%"}, {"frequency_cm-1": 136, "symmetry": "B2g", "allowed_in": "Raman", "gruneisen_parameter": 1.4, "slope_cm-1_per_GPa": 2.2, "kinetic_energy_and_motion": "In 100%"}, {"frequency_cm-1": 142, "symmetry": "Ag", "allowed_in": "Raman", "gruneisen_parameter": 2.1, "slope_cm-1_per_GPa": 3.3, "kinetic_energy_and_motion": "In 97%"}, {"frequency_cm-1": 142, "symmetry": "B3g", "allowed_in": "Raman", "gruneisen_parameter": 2.0, "slope_cm-1_per_GPa": 3.2, "kinetic_energy_and_motion": "In 73%, Ir 26%"}, {"frequency_cm-1": 143, "symmetry": "B2u", "allowed_in": "infrared", "gruneisen_parameter": 1.8, "slope_cm-1_per_GPa": 2.9, "kinetic_energy_and_motion": "In 86%"}, {"frequency_cm-1": 145, "symmetry": "B1u", "allowed_in": "infrared", "gruneisen_parameter": 1.9, "slope_cm-1_per_GPa": 3.1, "kinetic_energy_and_motion": "In 56%, Ir 38%"}, {"frequency_cm-1": 150, "symmetry": "B1g", "allowed_in": "Raman", "gruneisen_parameter": 1.7, "slope_cm-1_per_GPa": 2.9, "kinetic_energy_and_motion": "In 83%, Ir 15%"}, {"frequency_cm-1": 154, "symmetry": "Ag", "allowed_in": "Raman", "gruneisen_parameter": 1.9, "slope_cm-1_per_GPa": 3.2, "kinetic_energy_and_motion": "In 67%, La 33%"}], "bulk_modulus_GPa": 89, "percent_change_of_axes_for_1_percent_of_volume": {"a": 0.15, "b": 0.37, "c": 0.48}}, "ground_state": {"method": "r²SCAN", "program": "dft", "energy_above_hull_meV_per_atom": 0, "magnetic_order": "none"}, "notes_on_the_results": {"notes": ["If it's really a metal, free electrons largely hide the infrared lines.", "Its harmonic spectrum, by frozen waves, has a mode of 21i cm⁻¹ at the zone-boundary point q = (1, 0, 0) ≡ (0, 1, 0), so the crystal may distort at 0 K, and all of this is for the undistorted structure."]}, "run_times": {"this_property": ["r²SCAN relaxation in a fixed cell, 8 runs (8 atoms, 480 k-points): from 10 s (1 step) to 20 s (4 steps) on 16 vCPUs (AMD EPYC), summing to 2.0 min.", "r²SCAN DFPT Γ-point phonons with their ground state, 3 runs (8 atoms, 480 k-points): 8.4 to 8.7 min each on 16 vCPUs (AMD EPYC), summing to 26 min.", "Together these used 7.3 vCPU-hours."]}}